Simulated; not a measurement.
{"formula": "Rb3In2I5", "space_group": "C2/m", "property": "orbital make-up of the electronic states", "method": {"name": "r²SCAN+rVV10, with Löwdin's projections of the states", "program": "our DFT code", "known_error": "In our tests on 61 crystals, our DFT code and VASP agreed within 0.05 eV on a centre and 1 point on a share nine times in ten, but another choice of orbitals often changes a share by 10 to 60% of itself, and typically moves a centre by 0.1 eV, or by 0.3 for an early metal's d and 0.7 for a metal's p."}, "notes": ["Our DFT code projects the states on free atoms' orbitals, made orthogonal by Löwdin's method, and our own script averages over energy, so counts and shares are approximate.", "A shell's centre is the mean energy of the middle 80% of its filled states, over all its element's atoms, and its marks are the means around their 10% and 90% points. Its count includes its share of the bonds, so a formally empty shell has one too.", "Energies are from the valence-band top, and states are counted down to −17 eV. A shell may have gaps between its marks, so its centre is a mean and needn't be a level. Weight in a distant band can pull a mark far out, and the centre too.", "The shares of the highest filled and the lowest empty state are means over any states that are degenerate with them. Those within 0.3 eV can differ, since a flatter band nearby can outweigh that state.", "The rest of the states lies in shells that aren't named, such as most elements' outer s, or in no orbital, as between the atoms. Most metals' empty p shells aren't projected on, so their neighbours' counts and shares take in part of that weight.", "These states are calculated without spin–orbit coupling, which would split I 5p, In 5p and Rb 4p.", "The remaining notes are on the crystal's structure and ground state.", "The gap of a halide in r²SCAN+rVV10 is typically 25 to 35% too narrow, by our tests."], "structure": {"cell": {"a": 16.744, "b": 5.066, "c": 12.302, "beta": 119.23}, "sites": [["Rb", "2a", 0, 0, 0], ["Rb", "4i", 0.2049, 0, 0.7951], ["In", "4i", 0.4029, 0, 0.5951], ["I", "2c", 0, 0, 0.5], ["I", "4i", 0.1949, 0, 0.3129], ["I", "4i", 0.4023, 0, 0.1092]], "relaxed_in": "r²SCAN+rVV10", "starting_structure": "a calculated one from the Alexandria database"}, "values": {"filled_shells": {"Rb 4p": {"electrons_per_atom": 6.0, "centre_eV": -10.66, "lower_mark_eV": -10.8, "upper_mark_eV": -10.5}, "In 5s": {"electrons_per_atom": 2.0, "centre_eV": -2.74, "lower_mark_eV": -4.3, "upper_mark_eV": -0.2}, "In 5p": {"electrons_per_atom": 1.0, "centre_eV": null, "lower_mark_eV": null, "upper_mark_eV": -1.6}, "I 5p": {"electrons_per_atom": 5.5, "centre_eV": -1.86, "lower_mark_eV": -2.9, "upper_mark_eV": -1.1}}, "shares_within_0.3_eV_of_the_valence_band_top_percent": {"I 5p": 56, "In 5s": 39, "In 5p": 2, "the rest": 3}, "shares_within_0.3_eV_of_the_conduction_band_bottom_percent": {"In 5p": 78, "I 5p": 5, "In 5s": 1, "the rest": 17}, "shares_of_the_highest_filled_state_percent": {"I 5p": 55, "In 5s": 42, "In 5p": 1, "the rest": 2}, "shares_of_the_lowest_empty_state_percent": {"In 5p": 81, "I 5p": 3, "In 5s": 1, "the rest": 15}}, "ground_state": {"method": "r²SCAN+rVV10", "program": "our DFT code", "energy_above_hull_meV_per_atom": 35, "magnetic_order": "none"}, "notes_on_the_results": {"notes": ["Part of In 5p lies far down, among the s bands, which pull its lower mark down to −12.1 eV, and can pull its centre too, which comes out at −3.38 eV, so neither is given as a value.", "The highest energy at which Rb 4p holds most of the states is −10.42 eV, and the next band begins 6.05 eV above that."]}, "run_times": {"this_property": ["Our DFT code, r²SCAN+rVV10 single point with density of states (10 atoms, 6×6×6 k-mesh, 12×12×12 k-mesh for the density of states): 69 s on 16 vCPUs (AMD EPYC)."]}}